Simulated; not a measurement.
{"material": "AlN with Gd on 33.3% of the cation sites, as a (0001) film at +1% biaxial strain", "series": ["AlN with 16 X on cation sites, in a cell of 48 formula units, as a film at +1% strain: the element X changes", "AlN with n Gd on cation sites, in a cell of 48 formula units, as a film at +1% strain: the number n changes", "AlN with 16 Gd on cation sites, in a cell of 48 formula units, as a film: the strain changes"], "method": "Plane-wave PAW DFT in our DFT code, with static nuclei, in a neutral periodic cell of 48 formula units, Al32Gd16N48. Structures were searched with the learned potential PET-MAD, which also proposed the steps, and relaxed on r²SCAN+rVV10's forces at the k-point (¼, ¼, ¼). Values in r²SCAN, PBEsol and LDA are each relaxed again in that functional, on its own lattice, and HSE06's are single points on the r²SCAN+rVV10 structures. Energies, gaps and charges are taken on four k-points that include Γ, after a search for lower electronic states, which also tries spin in the main method, and in the others if the gap is narrow. A gap is between the last filled and the first empty level there, a defect's included. The smooth cutoff is centred at 570 eV, or 510 eV in HSE06. The film is a bulk cell with no surfaces, whose plane is held at this strain from the same composition's stress-free wurtzite phase (positive is tensile). Its height is free. The cations are in one fixed quasi-random arrangement. The 4f shell of Gd is held in the core. Coordinations are Hoppe's effective ones, with their weighted bond lengths. The dopants' and vacancies' sites aren't searched again in the reversed state, so it can differ in energy. Uniform reversal is a climbing elastic band on which the columns of atoms along c are held in step. The atoms are otherwise free. A barrier is its top over the starting state. That top wasn't tested for a second unstable direction, so a lower way may lie beside it. The polarisation is half the charge that a reversal moves along c, by Berry phases. Those phases, and the images' and the reversed state's energies, are at (¼, ¼, ¼). The steepest slope is the field along c at which the band's own path would run downhill throughout. Nothing is relaxed in a field, so it only estimates the intrinsic coercive field. Real films switch by nuclei and moving walls, at lower fields. The free path holds no atoms, and its barrier depends on the cell's size. It was searched with PET-MAD, on which its way between the saddles rests. The other methods have only the saddle that is highest in the main one.", "known_errors": ["The checks against measurements give mean differences, for r²SCAN+rVV10 unless another method is named. Our marks were set beforehand. A value's is in brackets, and changes between compositions or stresses have to be within 50% of their size, with 80% going the right way.", "The polarisation, against the remanent one of AlScN, AlBN, AlYN, AlGdN, GaScN and ZnMgO films: 7% off on 15 values (mark 10%); the changes are 37% off; 6 of 6 go the right way. This met our marks.", "The steepest slope of a uniform reversal's energy against its polarisation, in stress-free cells, against alloy films' coercive fields: 4.0 times as large on 9 values (mark 50%). This missed our marks. In clamped AlScN it's 6 times. Films switch by nuclei and moving walls.", "That slope's relative changes, against those of coercive fields: the changes are 39% off; 12 of 14 go the right way. This met our marks.", "Barriers have no measured values. Other dopants weren't checked, nor the effects of vacancies.", "VASP's r²SCAN+rVV10 differs by 1% on 6 barriers (of 228 meV per formula unit on average).", "In undoped crystals, on 24 barriers (of 409 meV per formula unit on average), the differences from the RPA are 3% for r²SCAN+rVV10, 4% for r²SCAN, 8% for PBEsol, 4% for LDA and 2% for HSE06.", "The free path is searched twice, the second time harder, and the lower sound one is kept. ", "Our DFT code warns that the Berry phases' mesh is coarse, but 2×2×4 k-points changed 7 polarisations by 0.2% at most.", "Another quasi-random arrangement of the dopants changed 12 uniform barriers by 4% on average, and 19 meV per formula unit at most."], "doubts": ["Some of these results are doubtful; see the notes after them."], "starting_state": {"r²SCAN+rVV10": {"a_A": 3.383, "c_A": 5.184, "c_over_a": 1.532, "mean_u": 0.394, "least_and_most_buckling_of_a_column_A": [0.22, 0.75], "volume_per_cation_site_A3": 25.7, "by_element": {"Al": {"coordination": 3.9, "bond_A": 1.931, "bader_charge_e": 2.48}, "Gd": {"coordination": 4.1, "bond_A": 2.268, "bader_charge_e": 1.86}, "N": {"coordination": 3.3, "bond_A": 1.975, "bader_charge_e": -2.27}}, "mean_stress_in_the_plane_GPa": 2.5}, "gap_eV": {"r²SCAN+rVV10": 2.86, "HSE06": 3.6}}, "uniform_reversal": {"by the layered hexagonal structure": {"motion": "Each buckled layer flattens, and buckles the other way.", "barrier_meV_per_formula_unit": {"r²SCAN+rVV10": 325.3, "r²SCAN": 322.4, "PBEsol": 290.8, "LDA": 301.3, "HSE06": 321.7}, "polarisation_uC_per_cm2": {"r²SCAN+rVV10": 103.0, "r²SCAN": 102.9, "PBEsol": 101.5, "LDA": 102.9}, "steepest_slope_as_a_field_there_and_back_MV_per_cm": {"r²SCAN+rVV10": [30.1, 30.6], "r²SCAN": [30.3, 30.9], "PBEsol": [26.7, 27.2], "LDA": [27.9, 28.4]}, "reversed_state's_energy_meV_per_formula_unit": {"r²SCAN+rVV10": 1.7, "r²SCAN": 1.8, "PBEsol": 1.7, "LDA": 1.7}, "r²SCAN+rVV10": {"anions'_mean_travel_against_the_cations_A": 1.099, "effective_charge_of_an_anion_over_that_travel_e": -3.01, "images": {"charge_switched_uC_per_cm2": [0.0, 4.2, 14.7, 32.2, 53.7, 78.2, 103.9, 130.0, 154.4, 175.8, 192.5, 202.3, 206.0], "energy_meV_per_formula_unit": [0.0, 9.8, 51.7, 134.5, 228.9, 300.0, 324.9, 299.7, 228.3, 132.3, 52.0, 11.0, 1.7], "largest_force_left_eV_per_A": 0.08}}, "top": {"r²SCAN+rVV10": {"a_A": 3.383, "c_A": 4.983, "c_over_a": 1.473, "mean_u": 0.5013, "least_and_most_buckling_of_a_column_A": [-0.03, 0.05], "volume_per_cation_site_A3": 24.7, "by_element": {"Al": {"coordination": 3.5, "bond_A": 1.872, "bader_charge_e": 2.48}, "Gd": {"coordination": 4.2, "bond_A": 2.237, "bader_charge_e": 1.85}, "N": {"coordination": 2.9, "bond_A": 1.907, "bader_charge_e": -2.27}}, "mean_stress_in_the_plane_GPa": -13.0}, "gap_eV": {"r²SCAN+rVV10": 1.74, "HSE06": 2.52}}}}, "lowest_free_path_found": {"search": "PET-MAD relaxed 10 paths, towards 1 reversed state. The one that was kept, by its r²SCAN+rVV10 top, began as the route by the layered hexagonal structure, taken by single columns. It has 14 high summits in PET-MAD, of which r²SCAN+rVV10 refined 5.", "barrier_meV_per_formula_unit": {"r²SCAN+rVV10": 29.0, "r²SCAN": 23.6, "PBEsol": 32.0, "LDA": 35.4, "HSE06": 19.8}, "PET-MAD": {"deepest_well_on_the_way_under_both_polar_states_meV_per_formula_unit": 10}, "r²SCAN+rVV10": {"barrier_eV_per_cell": 1.39, "barrier_over_the_lowest_uniform_one": 0.09, "columns_at_the_top": {"under a fifth of the way": 7, "on their way": 1, "over four fifths of the way": 16}}, "top": {"r²SCAN+rVV10": {"a_A": 3.383, "c_A": 5.316, "c_over_a": 1.571, "mean_u": 0.543, "least_and_most_buckling_of_a_column_A": [-0.82, 0.76], "volume_per_cation_site_A3": 26.35, "by_element": {"Al": {"coordination": 3.9, "bond_A": 1.92, "bader_charge_e": 2.48}, "Gd": {"coordination": 4.2, "bond_A": 2.288, "bader_charge_e": 1.88}, "N": {"coordination": 3.2, "bond_A": 1.964, "bader_charge_e": -2.28}}, "mean_stress_in_the_plane_GPa": 3.2}, "gap_eV": {"r²SCAN+rVV10": 2.69, "HSE06": 3.35}}}, "changes": {"from": "AlN with Gd on 33.3% of the cation sites, as a (0001) film at 0% biaxial strain", "the barrier to uniform reversal by the layered hexagonal structure, in meV per formula unit": {"r²SCAN+rVV10": -49.1, "r²SCAN": -46.1, "PBEsol": -50.8, "LDA": -53.8, "HSE06": -46.7, "methods_agree_on_the_sign": "yes"}, "the barrier on the lowest free path found, in meV per formula unit": {"r²SCAN+rVV10": 3.4, "r²SCAN": 2.2, "PBEsol": 5.1, "LDA": 5.7, "HSE06": 1.4, "methods_agree_on_the_sign": "too close to tell"}, "the polarisation that reverses by the layered hexagonal structure, in μC/cm²": {"r²SCAN+rVV10": -5.4, "r²SCAN": -5.3, "PBEsol": -5.6, "LDA": -5.9, "methods_agree_on_the_sign": "yes"}}, "r²SCAN+rVV10_structure_at_the_top_by_the_layered_hexagonal_structure": {"cell_A": [[10.15, 0.0, 0.0], [0.0, 11.72, 0.0], [0.0, 0.0, 9.966]], "fractional_positions": {"Al": "0.0020 0.0374 0.9937; 0.1614 0.2547 0.9683; 0.9940 0.1618 0.2734; 0.9930 0.0040 0.4567; 0.1569 0.2498 0.4783; 0.9883 0.1680 0.6769; 0.1474 0.4116 0.7015; 0.9939 0.6884 0.2175; 0.1515 0.9340 0.2323; 0.9858 0.5013 0.4790; 0.9833 0.6701 0.7105; 0.1535 0.9265 0.7185; 0.3314 0.1660 0.2330; 0.5049 0.3985 0.2481; 0.5061 0.2438 0.4797; 0.3385 0.4924 0.9702; 0.5056 0.7254 0.9309; 0.5124 0.9262 0.2255; 0.5146 0.7444 0.5076; 0.5131 0.9011 0.7202; 0.8395 0.2536 0.9708; 0.6679 0.1547 0.2701; 0.6753 0.9903 0.5001; 0.8279 0.2481 0.4765; 0.6786 0.1604 0.6945; 0.8400 0.4118 0.6967; 0.6627 0.4957 0.9705; 0.8331 0.9282 0.2456; 0.6778 0.4981 0.4786; 0.8262 0.7522 0.4883; 0.6832 0.6633 0.7071; 0.8487 0.9240 0.6979", "Gd": "0.1567 0.4065 0.2257; 0.9967 0.4950 0.9531; 0.1595 0.7712 0.9692; 0.1493 0.7561 0.4653; 0.3439 0.9941 0.9830; 0.5099 0.2514 0.9950; 0.3490 0.9992 0.4710; 0.3213 0.1673 0.7260; 0.5173 0.4136 0.7216; 0.3380 0.6682 0.2150; 0.3368 0.4856 0.4729; 0.3176 0.6654 0.7219; 0.6773 0.0025 0.9550; 0.8308 0.4080 0.2316; 0.8209 0.7665 0.9560; 0.6690 0.6706 0.2322", "N": "0.9856 0.0088 0.2484; 0.1631 0.2184 0.2577; 0.9927 0.1645 0.4754; 0.1328 0.4100 0.4621; 0.0043 0.0117 0.7038; 0.1318 0.2589 0.6924; 0.0007 0.1928 0.9769; 0.1892 0.4066 0.9719; 0.9936 0.5369 0.2198; 0.1474 0.7697 0.2202; 0.9679 0.6551 0.5063; 0.1519 0.9384 0.4324; 0.9960 0.4980 0.7161; 0.1315 0.7720 0.7138; 0.9934 0.6727 0.9264; 0.1454 0.9523 0.0201; 0.3537 0.0068 0.2295; 0.5028 0.2379 0.2421; 0.3338 0.1927 0.4878; 0.5323 0.3980 0.4873; 0.3290 0.9704 0.7237; 0.5251 0.2284 0.7314; 0.3110 0.1760 0.9722; 0.5021 0.4333 0.9720; 0.3522 0.4763 0.2352; 0.5005 0.7784 0.2243; 0.3515 0.6774 0.4754; 0.5316 0.8994 0.5200; 0.3089 0.4781 0.7091; 0.5222 0.7339 0.7158; 0.3431 0.6512 0.9643; 0.5112 0.8781 0.9280; 0.6690 0.9983 0.2436; 0.8289 0.2240 0.2672; 0.6609 0.1528 0.4763; 0.8357 0.4127 0.4709; 0.6842 0.0013 0.7125; 0.8293 0.2503 0.6810; 0.6974 0.1756 0.9889; 0.8056 0.4047 0.9596; 0.6469 0.4856 0.2550; 0.8498 0.7753 0.2339; 0.6711 0.6648 0.4735; 0.8394 0.9157 0.4866; 0.7020 0.5109 0.6937; 0.8263 0.7620 0.7127; 0.6537 0.6464 0.9669; 0.8708 0.9440 0.9593"}}, "notes_on_the_results": {"doubts": ["On the free path HSE06 has only a point at the r²SCAN+rVV10 top, and is much lower there. Its own top may lie elsewhere on that path and be higher."]}, "run_times": ["one route's r²SCAN+rVV10 relaxations and elastic bands in our DFT code, with starts and steps from PET-MAD (96 atoms): 3,497 s on 8 vCPUs (Intel Xeon).", "a search for paths with PET-MAD, and its r²SCAN+rVV10 saddles in our DFT code, 2 runs (96 atoms): 2,048 to 5,550 s each on 16 vCPUs (AMD EPYC, Intel Xeon).", "r²SCAN+rVV10 single points in our DFT code, with a search for lower electronic states and Bader charges (96 atoms): 1,108 s on 8 vCPUs (Intel Xeon).", "the phases, bands and saddle relaxed again in r²SCAN, in our DFT code, with steps from PET-MAD (96 atoms): 784 s on 8 vCPUs (Intel Xeon).", "r²SCAN single points in our DFT code, with a search for lower electronic states (96 atoms): 236 s on 8 vCPUs (Intel Xeon).", "the phases, bands and saddle relaxed again in PBEsol, in our DFT code, with steps from PET-MAD (96 atoms): 600 s on 8 vCPUs (Intel Xeon).", "PBEsol single points in our DFT code, with a search for lower electronic states (96 atoms): 161 s on 8 vCPUs (Intel Xeon).", "the phases, bands and saddle relaxed again in LDA, in our DFT code, with steps from PET-MAD (96 atoms): 949 s on 8 vCPUs (Intel Xeon).", "LDA single points in our DFT code, with a search for lower electronic states (96 atoms): 111 s on 8 vCPUs (AMD EPYC).", "HSE06 single points in our DFT code, with a search for lower electronic states (96 atoms): 1,395 s on 16 vCPUs (Intel Xeon).", "r²SCAN+rVV10 single points in our DFT code, with a search for lower electronic states and Berry phases (96 atoms): 331 s on 8 vCPUs (AMD EPYC).", "r²SCAN single points in our DFT code, with a search for lower electronic states and Berry phases (96 atoms): 502 s on 8 vCPUs (Intel Xeon).", "PBEsol single points in our DFT code, with a search for lower electronic states and Berry phases (96 atoms): 623 s on 8 vCPUs (Intel Xeon).", "LDA single points in our DFT code, with a search for lower electronic states and Berry phases (96 atoms): 358 s on 8 vCPUs (Intel Xeon)."]}